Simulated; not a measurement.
{"series": "Ions by the loss of CF3 from perfluorinated carbonyl compounds, in the gas", "what_changes": "the groups on the carbonyl", "about": "These values are gathered from the members' own records, and the series may have further members that aren't given here. A pair of members is compared in the methods that have both. The methods disagree on it if two put it in opposite orders, each by more than any stated margin, and it's otherwise too close to tell if one is within that margin. Signs are counted likewise. A percentage is null where the mean size is within the margin. Agreement between methods doesn't show that they're right.", "quantities": [{"quantity": "the threshold at 0 K of dissociative attachment, with the electron on what is lost, in eV", "methods_and_checks": ["A threshold is the least energy that an electron has to bring for the parts at rest, with no barrier or resonance calculated, and a negative one means that the step gives out energy. Single points in PySCF, in a triple-zeta basis with diffuse functions (quadruple zeta for CCSD(T)), on ωB97X-D3(BJ) structures, with a shared spin–orbit shift and, unless the value is vertical, zero-point energy. A member may never have been made. Each ion has the lowest form that any start reached. Other isomers weren't searched for, and may lie lower. Thresholds of attachment aren't checked against measurements."], "members": [{"member": "e⁻ + C2F5COF → CF2CFO + CF3⁻", "ωB97M-V": 1.77, "PBE0-D3(BJ)": 1.78, "r²SCAN-D4": 1.66, "B2GP-PLYP-D3(BJ)": 1.85}, {"member": "e⁻ + (CF3)2CO → CF3CO + CF3⁻", "ωB97M-V": 1.71, "PBE0-D3(BJ)": 1.84, "r²SCAN-D4": 1.72, "B2GP-PLYP-D3(BJ)": 1.71, "CCSD(T)": 1.76}, {"member": "e⁻ + (CF3CO)2O → CF3C(O)OCO + CF3⁻", "ωB97M-V": 2.0, "PBE0-D3(BJ)": 2.11, "r²SCAN-D4": 1.97, "B2GP-PLYP-D3(BJ)": 1.99}, {"member": "e⁻ + C5F10O → (CF3)2CFCO + CF3⁻", "ωB97M-V": 1.68, "PBE0-D3(BJ)": 1.77, "r²SCAN-D4": 1.68, "B2GP-PLYP-D3(BJ)": 1.66}, {"member": "e⁻ + C5F10O → CF3CFC(O)CF3 + CF3⁻", "ωB97M-V": 1.58, "PBE0-D3(BJ)": 1.55, "r²SCAN-D4": 1.47, "B2GP-PLYP-D3(BJ)": 1.67}, {"member": "e⁻ + C6F12O → CF3CFC(O)CF2CF3 + CF3⁻", "ωB97M-V": 1.59, "PBE0-D3(BJ)": 1.56, "r²SCAN-D4": 1.47, "B2GP-PLYP-D3(BJ)": 1.69}], "agreement": {"margin": 0.05, "all methods": {"on_each_member's_sign": {"agree": 6, "disagree": 0}, "on_each_pair's_order": {"agree": 7, "disagree": 1, "too_close_to_tell": 7}}, "PBE0-D3(BJ) against ωB97M-V": {"on_each_member's_sign": {"agree": 6, "disagree": 0}, "on_each_pair's_order": {"agree": 11, "disagree": 1, "too_close_to_tell": 3}, "mean_difference": 0.0467, "mean_absolute_difference_as_percent_of_the_mean_size": 3.9, "mean_absolute_difference_in_changes_between_members_as_percent_of_their_mean_size": 48.7}, "r²SCAN-D4 against ωB97M-V": {"on_each_member's_sign": {"agree": 6, "disagree": 0}, "on_each_pair's_order": {"agree": 11, "disagree": 1, "too_close_to_tell": 3}, "mean_difference": -0.06, "mean_absolute_difference_as_percent_of_the_mean_size": 3.7, "mean_absolute_difference_in_changes_between_members_as_percent_of_their_mean_size": 39.7}, "B2GP-PLYP-D3(BJ) against ωB97M-V": {"on_each_member's_sign": {"agree": 6, "disagree": 0}, "on_each_pair's_order": {"agree": 9, "disagree": 0, "too_close_to_tell": 6}, "mean_difference": 0.04, "mean_absolute_difference_as_percent_of_the_mean_size": 2.9, "mean_absolute_difference_in_changes_between_members_as_percent_of_their_mean_size": 36.7}}}, {"quantity": "the threshold at 0 K of dissociative ionisation, in eV", "methods_and_checks": ["A threshold is the least energy that an electron has to bring for the parts at rest, with no barrier or resonance calculated, and a negative one means that the step gives out energy. Single points in PySCF, in a triple-zeta basis with diffuse functions (quadruple zeta for CCSD(T)), on ωB97X-D3(BJ) structures, with a shared spin–orbit shift and, unless the value is vertical, zero-point energy. A member may never have been made. Each ion has the lowest form that any start reached. Other isomers weren't searched for, and may lie lower. The check that follows covers only the members that are marked as within it. On 16 measured thresholds of dissociative ionisation (of halomethanes, three hydrides and three carbonyls), ωB97M-V is off by a mean of 0.25 eV (2.1%), which passes the limit of 3% that was set beforehand, as do its trends."], "members": [{"member": "e⁻ + C2F5COF → CF2CFO⁺ + CF3 + 2 e⁻", "note": "It's within the check.", "ωB97M-V": 13.13, "PBE0-D3(BJ)": 12.98, "r²SCAN-D4": 12.88, "B2GP-PLYP-D3(BJ)": 13.05}, {"member": "e⁻ + (CF3)2CO → CF3CO⁺ + CF3 + 2 e⁻", "note": "It's within the check.", "ωB97M-V": 12.09, "PBE0-D3(BJ)": 12.05, "r²SCAN-D4": 11.95, "B2GP-PLYP-D3(BJ)": 11.96, "CCSD(T)": 12.08}, {"member": "e⁻ + (CF3CO)2O → CF3C(O)OCO⁺ (as loosely held pieces) + CF3 + 2 e⁻", "note": "CF3C(O)OCO⁺ has 1 stretched or broken O–C bond (2.48 Å). Without the long bond, its pieces are CO2 (Hirshfeld charge +0.10) and C2F3O (Hirshfeld charge +0.90). So this value isn't comparable with an intact ion's.", "ωB97M-V": 11.14, "PBE0-D3(BJ)": 11.16, "r²SCAN-D4": 11.01, "B2GP-PLYP-D3(BJ)": 10.89}, {"member": "e⁻ + C5F10O → (CF3)2CFCO⁺ + CF3 + 2 e⁻", "note": "It's within the check.", "ωB97M-V": 11.94, "PBE0-D3(BJ)": 11.81, "r²SCAN-D4": 11.73, "B2GP-PLYP-D3(BJ)": 11.78}, {"member": "e⁻ + C5F10O → CF3CFC(O)CF3⁺ (rearranged) + CF3 + 2 e⁻", "note": "CF3CFC(O)CF3⁺ has 1 new O–C contact at a bonding distance (1.60 Å). So this value isn't comparable with an intact ion's.", "ωB97M-V": 13.49, "PBE0-D3(BJ)": 13.19, "r²SCAN-D4": 13.15, "B2GP-PLYP-D3(BJ)": 13.42}, {"member": "e⁻ + C6F12O → CF3CFC(O)CF2CF3⁺ (rearranged) + CF3 + 2 e⁻", "note": "CF3CFC(O)CF2CF3⁺ has 1 stretched or broken C–F bond (2.28 Å) and 1 new C–F contact at a bonding distance (1.39 Å). So this value isn't comparable with an intact ion's.", "ωB97M-V": 13.08, "PBE0-D3(BJ)": 12.82, "r²SCAN-D4": 12.67, "B2GP-PLYP-D3(BJ)": 13.01}], "agreement": {"margin": 0.05, "all methods": {"on_each_member's_sign": {"agree": 6, "disagree": 0}, "on_each_pair's_order": {"agree": 14, "disagree": 0, "too_close_to_tell": 1}}, "PBE0-D3(BJ) against ωB97M-V": {"on_each_member's_sign": {"agree": 6, "disagree": 0}, "on_each_pair's_order": {"agree": 14, "disagree": 0, "too_close_to_tell": 1}, "mean_difference": -0.143, "mean_absolute_difference_as_percent_of_the_mean_size": 1.2, "mean_absolute_difference_in_changes_between_members_as_percent_of_their_mean_size": 14.0}, "r²SCAN-D4 against ωB97M-V": {"on_each_member's_sign": {"agree": 6, "disagree": 0}, "on_each_pair's_order": {"agree": 14, "disagree": 0, "too_close_to_tell": 1}, "mean_difference": -0.247, "mean_absolute_difference_as_percent_of_the_mean_size": 2.0, "mean_absolute_difference_in_changes_between_members_as_percent_of_their_mean_size": 12.5}, "B2GP-PLYP-D3(BJ) against ωB97M-V": {"on_each_member's_sign": {"agree": 6, "disagree": 0}, "on_each_pair's_order": {"agree": 14, "disagree": 0, "too_close_to_tell": 1}, "mean_difference": -0.127, "mean_absolute_difference_as_percent_of_the_mean_size": 1.0, "mean_absolute_difference_in_changes_between_members_as_percent_of_their_mean_size": 7.5}}}, {"quantity": "the threshold at 0 K of dissociative attachment, with the electron on what remains, in eV", "methods_and_checks": ["A threshold is the least energy that an electron has to bring for the parts at rest, with no barrier or resonance calculated, and a negative one means that the step gives out energy. Single points in PySCF, in a triple-zeta basis with diffuse functions (quadruple zeta for CCSD(T)), on ωB97X-D3(BJ) structures, with a shared spin–orbit shift and, unless the value is vertical, zero-point energy. A member may never have been made. Each ion has the lowest form that any start reached. Other isomers weren't searched for, and may lie lower. Thresholds of attachment aren't checked against measurements."], "members": [{"member": "e⁻ + C2F5COF → CF2CFO⁻ + CF3", "ωB97M-V": 1.58, "PBE0-D3(BJ)": 1.38, "r²SCAN-D4": 1.28, "B2GP-PLYP-D3(BJ)": 1.45}, {"member": "e⁻ + (CF3)2CO → CF3CO⁻ + CF3", "ωB97M-V": 1.94, "PBE0-D3(BJ)": 1.96, "r²SCAN-D4": 1.87, "B2GP-PLYP-D3(BJ)": 1.9, "CCSD(T)": 1.96}, {"member": "e⁻ + (CF3CO)2O → CF3C(O)OCO⁻ (as loosely held pieces) + CF3", "note": "CF3C(O)OCO⁻ has 1 stretched or broken C–O bond (3.02 Å). Without the long bond, its pieces are CO (Hirshfeld charge -0.08) and C2F3O2 (Hirshfeld charge -0.93). So this value isn't comparable with an intact ion's.", "ωB97M-V": -0.39, "PBE0-D3(BJ)": -0.2, "r²SCAN-D4": -0.32, "B2GP-PLYP-D3(BJ)": -0.51}, {"member": "e⁻ + C5F10O → (CF3)2CFCO⁻ (as loosely held pieces) + CF3", "note": "(CF3)2CFCO⁻ has 1 stretched or broken C–C bond (2.91 Å). Without the long bond, its pieces are CO (Hirshfeld charge -0.10) and C3F7 (Hirshfeld charge -0.90). So this value isn't comparable with an intact ion's.", "ωB97M-V": 0.86, "PBE0-D3(BJ)": 1.02, "r²SCAN-D4": 0.9, "B2GP-PLYP-D3(BJ)": 0.8}, {"member": "e⁻ + C5F10O → CF3CFC(O)CF3⁻ + CF3", "ωB97M-V": 0.2, "PBE0-D3(BJ)": -0.07, "r²SCAN-D4": -0.14, "B2GP-PLYP-D3(BJ)": 0.02}, {"member": "e⁻ + C6F12O → CF3CFC(O)CF2CF3⁻ + CF3", "ωB97M-V": 0.1, "PBE0-D3(BJ)": -0.15, "r²SCAN-D4": -0.24, "B2GP-PLYP-D3(BJ)": -0.08}], "agreement": {"margin": 0.05, "all methods": {"on_each_member's_sign": {"agree": 4, "disagree": 2}, "on_each_pair's_order": {"agree": 14, "disagree": 0, "too_close_to_tell": 1}}, "PBE0-D3(BJ) against ωB97M-V": {"on_each_member's_sign": {"agree": 4, "disagree": 2}, "on_each_pair's_order": {"agree": 14, "disagree": 0, "too_close_to_tell": 1}, "mean_difference": -0.0583, "mean_absolute_difference_as_percent_of_the_mean_size": 21.5, "mean_absolute_difference_in_changes_between_members_as_percent_of_their_mean_size": 22.4}, "r²SCAN-D4 against ωB97M-V": {"on_each_member's_sign": {"agree": 4, "disagree": 2}, "on_each_pair's_order": {"agree": 15, "disagree": 0}, "mean_difference": -0.157, "mean_absolute_difference_as_percent_of_the_mean_size": 22.9, "mean_absolute_difference_in_changes_between_members_as_percent_of_their_mean_size": 20.4}, "B2GP-PLYP-D3(BJ) against ωB97M-V": {"on_each_member's_sign": {"agree": 4, "disagree": 1, "too_close_to_tell": 1}, "on_each_pair's_order": {"agree": 15, "disagree": 0}, "mean_difference": -0.118, "mean_absolute_difference_as_percent_of_the_mean_size": 14.0, "mean_absolute_difference_in_changes_between_members_as_percent_of_their_mean_size": 6.4}}}]}